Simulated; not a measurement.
{"formula": "Ba2ZnF6", "space_group": "I4/mmm", "property": "Seebeck coefficient against doping and temperature", "of": {"carriers": "holes"}, "method": {"name": "Boltzmann equation at a constant relaxation time, on r²SCAN's bands with spin–orbit coupling", "program": "The DFT code and BoltzTraP2 26.3.1"}, "notes": ["BoltzTraP2 interpolated the bands from 148 k-points that symmetry leaves distinct, and misses further points near the edges by about 1 meV.", "Each mass is that of one parabolic band with as many holes and the same conductivity or Seebeck coefficient.", "While one sign of carrier conducts, the coefficient depends on how the relaxation time changes with energy, and not on its length. The second set of values has scattering in proportion to the density of states, which in doped crystals missed measurements by more, nearly always falling short, and sometimes had the wrong sign.", "Doping only moves the Fermi level in the static crystal's bands, which is crude at 10²¹ per cm³. Phonon drag and polarons are left out, and whether the crystal can be so doped or so heated isn't calculated.", "The remaining notes are on the crystal's structure and ground state.", "The gap of a halide in r²SCAN is typically 25 to 35% too narrow, by our tests."], "caution": "Some of these results are doubtful; see the notes after them.", "values": {"net_doping_per_cm3": [1e+18, 1e+19, 1e+20, 1e+21], "seebeck_coefficient_microvolt_per_K": {"300 K": [803, 604, 406, 205], "600 K": [835, 636, 438, 235], "900 K": [852, 654, 455, 253]}, "seebeck_coefficient_with_scattering_by_density_of_states_microvolt_per_K": {"300 K": [809, 611, 415, 233], "600 K": [870, 672, 474, 273], "900 K": [891, 692, 494, 292]}, "seebeck_coefficient_by_axis_microvolt_per_K": {"a": {"300 K": [803, 604, 406, 205], "600 K": [835, 636, 438, 235], "900 K": [852, 653, 455, 253]}, "c": {"300 K": [785, 588, 391, 211], "600 K": [899, 702, 504, 309], "900 K": [942, 745, 546, 346]}}, "conductivity_over_relaxation_time_1e18_per_ohm_m_s": {"300 K": [0.0059, 0.059, 0.6, 6.1], "600 K": [0.0061, 0.061, 0.61, 6.1], "900 K": [0.0061, 0.061, 0.61, 6.1]}, "conductivity_over_relaxation_time_by_axis_1e18_per_ohm_m_s": {"a": {"300 K": [0.0089, 0.089, 0.89, 9.2], "600 K": [0.0092, 0.092, 0.92, 9.2], "900 K": [0.0091, 0.091, 0.91, 9.1]}, "c": {"300 K": [1.3e-05, 0.00012, 0.0012, 0.012], "600 K": [1.6e-05, 0.00016, 0.0016, 0.017], "900 K": [2.3e-05, 0.00023, 0.0023, 0.025]}}, "fermi_level_below_the_valence_band_top_eV": {"300 K": [-0.18, -0.12, -0.06, 0.01], "600 K": [-0.4, -0.28, -0.16, -0.03], "900 K": [-0.62, -0.45, -0.27, -0.07]}, "conductivity_mass_in_electron_masses": {"300 K": [4.8, 4.7, 4.7, 4.6], "600 K": [4.6, 4.6, 4.6, 4.6], "900 K": [4.6, 4.6, 4.6, 4.6]}, "seebeck_mass_in_electron_masses": {"300 K": [11, 11, 11, 10], "600 K": [7.0, 7.0, 7.0, 6.5], "900 K": [5.3, 5.3, 5.3, 5.0]}, "highest_power_factor_over_relaxation_time_1e10_W_per_m_K2_s": {"300 K": 26, "600 K": 34, "900 K": 39}, "doping_at_that_power_factor_per_cm3": {"300 K": 1e+21, "600 K": 1e+21, "900 K": 1e+21}, "seebeck_coefficient_at_that_power_factor_microvolt_per_K": {"300 K": 205, "600 K": 235, "900 K": 253}, "gap_of_these_bands_eV": 5.71}, "structure": {"cell": {"a": 4.122, "c": 15.965}, "sites": [["Ba", "4e", 0, 0, 0.3496], ["Zn", "2a", 0, 0, 0], ["F", "4c", 0, 0.5, 0], ["F", "4d", 0, 0.5, 0.25], ["F", "4e", 0, 0, 0.1212]], "relaxed_in": "r²SCAN", "starting_structure": "a calculated one from the Materials Project"}, "ground_state": {"method": "r²SCAN", "program": "dft", "energy_above_hull_meV_per_atom": 4, "magnetic_order": "none"}, "notes_on_the_results": {"notes": ["The bands have a gap of 5.71 eV, against a gap of 5.71 eV without spin–orbit coupling.", "Within 0.3 eV of their top, the valence bands have maxima at the zone-boundary point k = (0.5, 0.5, 0) (one valley) and at the zone-boundary point k = (0.5, 0.5, 0.5) (one valley, 0.18 eV lower). Here k is in the reciprocal axes of the conventional cell. Valleys with a barrier of under 15 meV between them count as one.", "The values without an axis are for grains of all orientations side by side. It can conduct under 5% as well along c as it does at best, so the coefficient there is of little use.", "The highest power factor is sought among the dopings of 10¹⁷ to 10²¹ per cm³ that give the coefficient the carriers' own sign, and leave the Fermi level within 0.5 eV of the gap. At 300, 600 and 900 K it is still rising at one of those limits."], "on_the_method": {"known_error": "In our only tests with gaps over 1 eV in r²SCAN, on three oxides and TiCoSb, whose gaps reach 2.2 eV, it fell short of all 14 measured coefficients, typically by a third."}}, "run_times": {"this_property": ["r²SCAN+SOC single point with band energies, 2 runs (9 atoms, 64 k-points): 8 s (bands at 48 k-points) and 19 s (bands at 137 k-points) on 16 vCPUs (AMD EPYC).", "r²SCAN+SOC single point with band energies (9 atoms, 64 k-points, bands at 3 k-points): 9 s on 4 vCPUs (AMD EPYC).", "BoltzTraP2, band interpolation and Boltzmann transport (9 atoms, 5 bands, 148 irreducible k-points): 7 s on 4 vCPUs (AMD EPYC).", "BoltzTraP2, band interpolation and search for valleys (9 atoms, 5 bands, 148 irreducible k-points): 5 s on 4 vCPUs (AMD EPYC).", "Together these used 8.6 vCPU-minutes."]}}